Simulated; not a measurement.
{"formula": "Mg4ScS5", "space_group": "I4/mmm", "property": "optical response and colour of a metal", "method": {"name": "r²SCAN", "program": "dft", "known_error": "In our tests on 21 metals, its reflectance near 633 nm missed the measured one by 4 percentage points in the median, but by 19 to 28 in copper, TiN and AuAl₂, and in an earlier test by 38 in VN."}, "notes": ["The spectrum is that of independent particles, without local fields or spin–orbit coupling. The free electrons' damping isn't calculated, but taken as 0.1 eV. The transitions between bands are smeared by 0.1 eV, and their lifetimes, which would smooth peaks and dips, are left out.", "A reflectance is a flat surface's at normal incidence, and the colour is that of its mirror reflection in daylight. They and ε are means over polarisations. The film is free-standing and has that mean ε, and the sunlight is AM1.5G. The sphere is far smaller than the wavelength, and a value for a range is a mean over photon energy.", "The lowest plasmon is taken as the first energy at which ε₁ rises through zero with an ε₂ under 2, or under 5 if that zero is sharp."], "values": {"unscreened_plasma_energy_of_free_electrons_eV": 2.57, "least_unscreened_plasma_energy_over_polarisations_eV": 0.43, "polarisation_of_plasmon_and_onset": "across c", "lowest_plasmon_eV": null, "interband_onset_eV": 1.11, "reflectance_percent": {"450 nm": 16, "550 nm": 12, "633 nm": 11, "650 nm": 11}, "permittivity_at_633_nm": {"ε1": 3.7, "ε2": 1.1}, "interband_ε2": {"0.5 eV": 0.06, "0.75 eV": 1.3, "1 eV": 0.69, "1.25 eV": 1.8, "1.5 eV": 1.0, "2 eV": 0.9, "3 eV": 0.96, "5 eV": 3.8}, "colour_CIELAB": {"L*": 42, "a*": 0, "b*": -8, "C*": 8}, "sunlight_absorbed_by_an_opaque_piece_percent": 77, "daylight_through_a_10_nm_film_percent": 89, "width_of_hyperbolic_range_eV": 0.77, "absorption_of_a_small_sphere_in_water_um2_per_um3": {"400 to 700 nm": 3.5, "700 to 1350 nm": 14}, "mean_interband_ε2_from_800_to_2500_nm": 1.1}, "structure": {"cell": {"a": 3.668, "c": 26.256}, "sites": [["Mg", "4e", 0, 0, 0.2006], ["Mg", "4e", 0, 0, 0.3993], ["Sc", "2a", 0, 0, 0], ["S", "2b", 0, 0, 0.5], ["S", "4e", 0, 0, 0.1013], ["S", "4e", 0, 0, 0.2998]], "relaxed_in": "r²SCAN", "starting_structure": "a calculated one from the Alexandria database"}, "ground_state": {"method": "r²SCAN", "program": "dft", "energy_above_hull_meV_per_atom": 41, "magnetic_order": "none"}, "notes_on_the_results": {"notes": ["The free electrons' plasma energy is 2.57 eV (3.1 across c and 0.4 along c). The plasmon is given for light polarised across c, where the crystal conducts best. That polarisation's ε₁ first rises through zero at 1.23 eV, but with an ε₂ of 2.4 that is too damped to count as a plasmon. With such a loss a zero counts only if its width is under a fifth of its energy, and this one's width is more than that energy. That polarisation has no plasmon up to 18 eV.", "Up to 8 eV, the mean ε₂ of the transitions between bands has local peaks of 1.5 at 0.8 eV, 1.8 at 1.3 eV, 1.1 at 2.8 eV and 13 at 6.9 eV. For light polarised across c, the ε₂ of the transitions between bands first reaches 1 at 1.11 eV.", "At 633 nm, depending on the polarisation, it reflects 8% across c and 18% along c, a contrast of 10 points.", "Between 0.5 and 5 eV, a small sphere of it in water absorbs with its most prominent peak at 0.98 eV, where its cross-section for each volume is 54 μm² per μm³ and ε is −3.5 + 1.3i for the polarisation that absorbs most. The sphere's plasmon needs ε₁ near −3.5 and a small ε₂.", "From 0.3 eV, the lowest energy that is looked at, to 1.07 eV the crystal is hyperbolic: ε₁ is negative for one polarisation and positive for another, and in both larger in size than ε₂. The loss matters least at 0.60 eV, where ε is −20 + 4.6i across c and 8.3 + 0.44i along c. Its upper end is set by the negative ε₁, and just beyond it ε is −1.3 + 1.5i across c."]}, "run_times": {"this_property": ["r²SCAN single point with independent-particle optics (10 atoms, 324 k-points, 162-point k-mesh for the optics, 100 bands, k·p interpolation between the k-points): 62 s on 4 vCPUs (AMD EPYC)."]}}